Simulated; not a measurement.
{"formula": "Tl3VO4", "space_group": "Imm2", "property": "band gap under pressure", "method": {"name": "r²SCAN, from cells of slightly less and more volume with the shape and atoms relaxed, at 0 K", "program": "dft", "known_error": "In our tests of r²SCAN on nine mostly stiff crystals without moments, the gap's dE/d ln V was on average 1.0 eV from the measured one and its dE/dP 7 meV per GPa, though a soft crystal's error per GPa can be many times that."}, "notes": ["The slopes leave out spin–orbit coupling, which can change them.", "The remaining notes are on the crystal's structure and ground state.", "A real form can lie above another if it is made at high pressure or temperature. DFT can also misrank two forms, as r²SCAN puts rutile above anatase, and hcp Co above bcc.", "In our tests on thirteen oxides of pentavalent V, the gap in r²SCAN was from 13% narrower than the measured one to 30% wider, and more often wider.", "With spin–orbit coupling a gap in r²SCAN is usually too narrow, so it needn't be nearer the real one than the gap without."], "structure": {"cell": {"a": 5.881, "b": 8.235, "c": 6.497}, "sites": [["Tl", "2a", 0, 0, 0], ["Tl", "4d", 0, 0.2351, 0.4724], ["V", "2b", 0, 0.5, 0.9577], ["O", "4c", 0.2545, 0, 0.311], ["O", "4d", 0, 0.3289, 0.1058]], "relaxed_in": "r²SCAN", "starting_structure": "a calculated one from the Materials Project"}, "values": {"gap_slope_with_pressure_meV_per_GPa": -156, "gap_slope_with_log_volume_eV": 4.04, "least_direct_gap_slope_with_log_volume_eV": 2.98, "hydrostatic_bulk_modulus_GPa": 25.8}, "ground_state": {"method": "r²SCAN", "program": "dft", "energy_above_hull_meV_per_atom": 7, "band_gap_eV": 2.81, "band_gap_with_spin_orbit_eV": 2.67, "magnetic_order": "none"}, "notes_on_the_results": {"notes": ["With 2% less and more volume (steps of 0.02 in ln V), and the shape and atoms relaxed, the pressure changes by +0.56 and −0.48 GPa, which is a bulk modulus of 25.8 GPa. Each 1% of volume changes a by 0.13%, b by 0.25% and c by 0.62%.", "The r²SCAN gap changes by −84 meV when squeezed and by +78 meV when stretched, so dE/d ln V is 4.04 eV and dE/dP is −156.5 meV per GPa.", "The least direct gap changes by −62 meV when squeezed and by +57 meV when stretched, so its dE/d ln V is 2.98 eV and its dE/dP is −115.2 meV per GPa.", "The remaining notes are on the crystal's structure and ground state.", "The crystal lies 7 meV per atom above another structure of this formula, one from our own calculations in space group P6_3."]}, "run_times": {"this_property": ["r²SCAN relaxation in a fixed cell, 6 runs (8 atoms, 288 k-points): from 7 s (1 step) to 17 s (5 steps) on 16 vCPUs (AMD EPYC), summing to 76 s.", "r²SCAN single point with band energies, 3 runs (8 atoms, 4×4×4 k-mesh, bands at 56 k-points): 12 to 14 s each on 4 vCPUs (AMD EPYC), summing to 40 s.", "Together these used 23 vCPU-minutes."]}}